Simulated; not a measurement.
{"formula": "Ag3PSe4", "space_group": "Pmn2_1", "property": "second-order optical susceptibility", "method": {"name": "r²SCAN perturbation theory to third order, for the electrons at low frequency with the ions held", "program": "The DFT code, with our own scripts for the figures over directions", "known_error": "In our tests on CdTe, ZnGeP₂, GaAs and ZnO, whose gaps in r²SCAN are under 1.5 eV, the largest entries were 1.2, 1.2, 1.35 and 3.2 times those measured with infrared light (ZnO's by Zu et al., arXiv:2304.14532), and a smaller entry was far rougher."}, "notes": ["The response has local fields but no excitons, and keeps r²SCAN's own gap, which is about 0.9 eV on its k-mesh, though a mesh can miss the band edges.", "d is half of χ⁽²⁾, in Voigt's notation with x, y and z along a, b and c. Symmetry, and Kleinman's at low frequency, gives the entries that aren't listed, and all change sign in the inverted crystal.", "A powder's d is Kurtz and Perry's root mean square over orientations, which ignores phase matching. The largest d is a size, without its sign.", "Miller's ratio is the powder's d over the cube of the mean linear susceptibility.", "The remaining notes are on the crystal's structure and ground state.", "r²SCAN puts Cu's and Ag's filled d levels too high, so such a compound's gap is typically 0.6 to 1.1 eV too narrow, and can close."], "caution": "Some of these results are doubtful; see the notes after them.", "structure": {"cell": {"a": 7.957, "b": 7.346, "c": 6.675}, "sites": [["Ag", "2a", 0, 0.1626, 0], ["Ag", "4b", 0.2045, 0.2793, 0.3771], ["P", "2a", 0, 0.7986, 0.4069], ["Se", "2a", 0, 0.0644, 0.5688], ["Se", "2a", 0, 0.811, 0.0736], ["Se", "4b", 0.225, 0.6372, 0.5024]], "relaxed_in": "r²SCAN", "starting_structure": "a calculated one from the Materials Project"}, "values": {"powder_d_pm_per_V": 14.4, "largest_d_with_pump_and_harmonic_polarised_alike_pm_per_V": 21.6, "light_polarised_for_that_d": "at θ = 58° from z and φ = 90° from x", "d_pm_per_V": {"d32": 20.2, "d33": -10.5, "d31": 8.64}, "refractive_indices_for_light_polarised": {"along a": 2.886, "along b": 2.834, "along c": 2.874}, "miller_ratio_pm_per_V": 0.038}, "ground_state": {"method": "r²SCAN", "program": "dft", "energy_above_hull_meV_per_atom": 2, "magnetic_order": "none"}, "notes_on_the_results": {"notes": ["The k-points, the basis and the real-space grids leave an error of up to about 12% of the largest entry of χ⁽²⁾. That is the program's own bound, whose part from the k-points was 2 to 25 times the true error in our tests.", "The remaining notes are on the crystal's structure and ground state.", "The crystal's relaxation moved far from the starting structure."]}, "run_times": {"this_property": ["r²SCAN DFPT Raman tensors and χ⁽²⁾ with their ground state (16 atoms, 36 k-points, 8×8×8 k-mesh for the field's response in a reduced basis): 49 min on 16 vCPUs (AMD EPYC)."]}}